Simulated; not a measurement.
{"formula": "Y8PtAg2", "space_group": "C2/m", "property": "magnetic ground state among collinear orders", "method": {"name": "r²SCAN", "program": "dft", "known_error": "On metals with no moment on V to Ni or in an f shell in our tests, it told rightly whether a magnet has a net moment or is an antiferromagnet in 4 of 7, gave moments to 7 of 18 that have no magnetic order, and made weak magnets' moments several times too large. Its competing phases and elements may have used any of our builds. Put on one zero, their energies agreed within 0.13 meV per atom in nine of ten, but about one magnetic run in fifty ended in another state."}, "notes": ["The moments are spins alone, and a site's is that within a sphere whose radius is about 0.4 of its atom's shortest bond.", "A label such as Y1 counts that element's sites, in the structure's order.", "The values leave out spin–orbit coupling."], "caution": "Some of these results are doubtful; see the notes after them.", "structure": {"cell": {"a": 17.7, "b": 5.223, "c": 6.837, "beta": 106.82}, "sites": [["Y", "4i", 0.0891, 0, 0.4352], ["Y", "4i", 0.1623, 0, 0.9738], ["Y", "4i", 0.2977, 0, 0.6792], ["Y", "4i", 0.4707, 0, 0.2113], ["Pt", "2a", 0, 0, 0], ["Ag", "4i", 0.3161, 0, 0.2759]], "relaxed_in": "r²SCAN", "starting_structure": "a calculated one from the Alexandria database"}, "values": {"magnetic_order": "antiferromagnetic", "kind_of_order_is_decided_in_this_method": true, "net_moment_μB_per_formula_unit": 0.0, "site_moments_μB": {"Y1": [0.13, -0.13], "Y3": [0.01, -0.01], "Y4": [0.05, -0.05], "Pt": [0.04, -0.04]}, "list_of_orders": [{"order": "the ground state's order (spins opposed in none of the Y1–Y1 pairs at 5.22 Å and all at 6.09 Å)", "energy_meV_per_magnetic_atom": -4.9}, {"order": "spins opposed in all of the Y4–Y4 pairs at 3.34 Å, all of the Y1–Y4 pairs at 4.98 Å, none of the Y1–Y1 pairs at 5.22 Å and all at 6.09 Å", "energy_meV_per_magnetic_atom": -0.3}, {"order": "parallel spins", "energy_meV_per_magnetic_atom": 0}]}, "ground_state": {"method": "r²SCAN", "program": "dft", "energy_above_hull_meV_per_atom": 54}, "notes_on_the_results": {"notes": ["By their coarse meshes of k-points, the list's energies can be several meV off.", "Spins are parallel out to 5.87 Å, and opposed in all of the Y1–Y1 pairs at 6.09 Å and in none at 6.29 Å. Each spin is spread over several atoms or lies between them. The spin density's absolute value adds up to 1.49 μB per formula unit, and the moments within atomic spheres, without their signs, to 0.43. The state that counts as parallel spins has a net moment of 1.04 μB per formula unit, though part of that state's own spin density is opposed, so that its absolute value adds up to 1.57. DFT often gives a metal weak moments that the real one lacks, so this one's may not be real.", "This is the lowest state found from 14 collinear starts. The list's distances and energies, per magnetic atom, are from rougher runs with fewer k-points, on the structure relaxed from parallel spins. With the full k-points, and relaxed only where that promised a gain, this state lies 3.5 meV per magnetic atom below parallel spins. Relaxing this order promised next to no gain, so its structure is the one to which the parallel start relaxed. Most of the moment lies outside the spheres of the atoms that count as magnetic, so these energies aren't couplings between those atoms' spins. The list leaves out the starts that lost their opposed spins, or that were compared only on other k-points, and some higher states. On the structure relaxed from parallel spins, this order lies 3.5 meV per magnetic atom below them with the full k-points, and 3.7 below them with a finer mesh. The atoms that count as magnetic here are 1/4 of the Y."]}}